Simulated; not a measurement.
{"formula": "YFeO3", "space_group": "Pnma", "property": "relaxed structure and ground state", "method": {"name": "r²SCAN", "program": "VASP 6.6.1", "in_general": "The crystal is relaxed with density functional theory in VASP, a plane-wave PAW code, using r²SCAN, a meta-GGA functional, with spin. DFT starts from a learned potential's guess (PET-MAD or PET-OMat) where that lies near the starting structure, and from the starting structure too where the guess goes far. A few collinear magnetic orders are tried wherever a moment survives, and the relaxation keeps the starting symmetry unless such an order lowers it. All this is at 0 K, for perfectly ordered crystals, without zero-point energy, spin–orbit coupling, a Hubbard U or long-range dispersion forces. VASP gives the energies, forces and stresses, and our own optimiser moves the atoms and the cell, with the stress corrected for the finite cutoff."}, "structure": {"cell": {"a": 5.601, "b": 7.599, "c": 5.269}, "sites": [["Y", "4c", 0.07, 0.25, 0.481], ["Fe", "4a", 0, 0, 0], ["O", "4c", 0.4605, 0.25, 0.6112], ["O", "8d", 0.1955, 0.5571, 0.6928]], "relaxed_in": "r²SCAN", "starting_structure": "a measured one from the Crystallography Open Database", "before_relaxation": {"space_group": "Pnma", "cell": {"a": 5.588, "b": 7.595, "c": 5.274}, "sites": [["Y", "4c", 0.0685, 0.25, 0.4821], ["Fe", "4a", 0, 0, 0], ["O", "4c", 0.4603, 0.25, 0.6104], ["O", "8d", 0.1954, 0.5567, 0.6922]]}}, "values": {"volume_Å3_per_atom": 11.21, "density_g_per_cm3": 5.71, "formation_energy_eV_per_atom": -2.819, "cohesive_energy_eV_per_atom": 6.26, "band_gap_eV": 1.67, "least_direct_gap_eV": 1.67, "magnetic_order": "antiferromagnetic", "net_spin_moment_μB_per_formula_unit": 0.0, "largest_atomic_spin_moment_μB": 3.81}, "measured": ["Measured at an unlisted temperature: a = 5.588 Å, b = 7.595 Å and c = 5.274 Å (Acta Crystallographica B, 1995; COD 2101386). The relaxed volume is 0.2% larger. In the measured cell, the relaxed fractional coordinates put every atom within 0.01 Å of its measured place."], "notes_on_the_results": {"notes": ["Relaxed YFeO₃: space group Pnma, 20 atoms in the primitive cell, 11.21 Å³ per atom, 5.71 g/cm³", "Neighbours: Y has 8 O at 2.23 to 2.68 Å [1 more O at 3.18 Å]. Fe has 6 O (4 at 2.00 and 2 at 2.03 Å) [FeO₆ octahedron]. O1 has 2 Fe at 2.00 Å (144° apart) and 2 Y at 2.23 and 2.29 Å. O2 has 2 Fe at 2.00 and 2.03 Å (145° apart) and 3 Y (1 at 2.28, 1 at 2.49 and 1 at 2.68 Å). The shortest Y–Fe distance is 3.07 Å, Y–Y 3.71 Å and Fe–Fe 3.80 Å.", "Formation energy: −2.819 eV per atom, from hcp Y (space group P6_3/mmc, ferromagnetic in r²SCAN, unlike the real metal; the moments lower it by about 40 meV per atom), ferromagnetic bcc Fe (space group Im-3m) and O₂ molecules.", "Magnetism: antiferromagnetic, with no net moment. Spins are opposed in all of the Fe–Fe pairs at 3.80 Å and in all at 3.85 Å. The spins form alternating (110) layers, 2.3 Å apart. The pairs that O bridges at over 140° are Fe–O–Fe at 3.80 Å (144°) and 3.85 Å (145°), all opposed. The moments within atomic spheres, whose radii are about 0.4 of each atom's shortest bond and so grow with it, are Fe ±3.81 μB.", "This is the lowest state found from 18 collinear starts. On the structure relaxed from parallel spins, rougher runs with fewer k-points give the states these energies in meV per Fe, by the share of Fe–Fe pairs that are opposed: this order (all at 3.82 Å, all at 3.86 Å and none at 5.29 Å), −271; half at 3.82 Å, all at 3.86 Å and none at 5.29 Å, −235; none at 3.82 Å, all at 3.86 Å and none at 5.29 Å, −196; all at 3.82 Å, half at 3.86 Å and none at 5.29 Å, −193; parallel, 0. With each relaxed and with the full k-points, this state lies 280 meV per Fe below parallel spins. The list leaves out further states, from −190 up.", "Band gap (r²SCAN): 1.67 eV, direct, at the zone-boundary point k = (0, 0.5, 0.5). Here k is in the reciprocal axes of the conventional cell."]}, "run_times": {"this_calculation": ["VASP, r²SCAN single point, 11 runs (20 atoms, light settings): from 6.8 min (36 k-points) to 14 min (48 k-points, spin-polarised) on 4 vCPUs (AMD EPYC), summing to 2.2 h.", "VASP, r²SCAN single point, 16 runs (spin-polarised): from 4.2 min (20 atoms, 36 k-points, light settings) to 39 min (40 atoms, 3×3×3 k-mesh, light settings) on 16 vCPUs, summing to 4.2 h.", "The learned potential PET-OMat, finite-difference Hessian to precondition DFT's relaxation, 2 runs (20 atoms): 15 s each on 4 vCPUs (Intel Xeon).", "VASP, r²SCAN relaxation, 2 runs (20 atoms, spin-polarised, 3 steps): 13 min (54 k-points) and 19 min (24 k-points) on 16 vCPUs.", "VASP, r²SCAN single point with band energies (20 atoms, 96 k-points, bands at 121 k-points, spin-polarised): 33 min on 16 vCPUs (AMD EPYC).", "Together these used 94 vCPU-hours."]}}